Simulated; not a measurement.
{"formula": "Li4SnSe4", "space_group": "Pnma", "property": "band gap", "method": {"name": "HSE06, without phonons or spin–orbit coupling, but for the values that name the coupling", "program": "dft", "known_error": "In our tests on 150 semiconductors to which it gave 1 to 4 eV, HSE06 missed the measured gap by 0.3 eV on average, and was up to about 1 eV too narrow in ionic ones."}, "notes": ["HSE06's band edges were sought on its k-mesh, at points where the ground state's bands lie at or near their edges, and where its own levels pointed to a narrower gap. So a place that symmetry doesn't fix is usually taken from those bands, and is only rough.", "The change that spin–orbit coupling makes to the gap is from HSE06 made self-consistent with it.", "In our tests on 16 gaps under 4 eV, HSE06 with the coupling was 0.2 eV narrower than measured on average, and it can be 1 eV narrower in an ionic crystal.", "Coordinates of k are in the reciprocal axes of the conventional cell."], "caution": "The crystal's structure or ground state is in some doubt; see the notes after the results.", "structure": {"cell": {"a": 14.972, "b": 8.291, "c": 6.67}, "sites": [["Li", "4a", 0, 0, 0], ["Li", "4c", 0.0879, 0.25, 0.3782], ["Li", "8d", 0.1767, 0.5043, 0.8218], ["Sn", "4c", 0.4081, 0.25, 0.857], ["Se", "4c", 0.0692, 0.25, 0.7697], ["Se", "4c", 0.4174, 0.25, 0.2357], ["Se", "8d", 0.1607, 0.0027, 0.2141]], "relaxed_in": "r²SCAN", "starting_structure": "a measured one from the Crystallography Open Database"}, "values": {"band_gap_eV": 2.62, "gap_type": "indirect", "valence_top_at": "Γ", "conduction_bottom_at": "near k = (0, 0, 0.33)", "least_direct_gap_eV": 2.69, "least_direct_gap_at": "Γ", "band_gap_with_spin_orbit_eV": 2.52, "least_direct_gap_with_spin_orbit_eV": 2.58}, "ground_state": {"method": "r²SCAN", "program": "dft", "energy_above_hull_meV_per_atom": 0, "band_gap_eV": 2.11, "band_gap_with_spin_orbit_eV": 2.02, "magnetic_order": "none"}, "notes_on_the_results": {"notes": ["The remaining notes are on the crystal's structure and ground state.", "Learned potentials relaxed some other structures of this formula and put them higher, and DFT didn't calculate them, so one may still be lower."]}, "run_times": {"this_property": ["HSE06 single point with band energies (36 atoms, 8 k-points, bands at 5 k-points): 36 s on 32 vCPUs (AMD EPYC).", "HSE06 single point (36 atoms, 6 k-points): 19 s on 32 vCPUs (AMD EPYC).", "HSE06+SOC single point (36 atoms, 6 k-points): 2.2 min on 32 vCPUs (AMD EPYC).", "Together these used 1.7 vCPU-hours."]}}